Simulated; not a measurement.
{"formula": "Sr2Co2O5", "space_group": "Ima2", "property": "the elastic constants, and the bulk, shear and Young's moduli", "method": {"name": "small strains, starting from the crystal as relaxed in optB88-vdW", "program": "VASP 6.6.1", "run_in": "optB88-vdW", "as_run": ["VASP strained the relaxed crystal, in optB88-vdW."], "in_general": "The cell is strained slightly along each independent direction, its atoms are relaxed, and the elastic constants are read from the stresses, in the ground state's own method and magnetic order. The moduli are Hill's means for a dense polycrystal at 0 K. They say how a perfect crystal gives at first, and nothing of when it yields or breaks. Our DFT code, VASP or ABINIT gives the forces and stresses, and our own scripts fit the constants to them. Outside our DFT code they also relax the atoms, and they correct VASP's stress for its cutoff.", "caveats": ["The ground state's runs didn't search the filling of the open d or f shell, so a state of lower energy, perhaps with a gap, may have been missed."]}, "notes": ["VASP strained the relaxed crystal, in optB88-vdW."], "structure": {"cell": {"a": 16.276, "b": 5.412, "c": 5.339}, "sites": [["Sr", "8c", 0.1106, 0.0078, 0], ["Co", "4a", 0, 0, 0.4972], ["Co", "4b", 0.25, 0.5636, 0.0377], ["O", "4b", 0.25, 0.6083, 0.3967], ["O", "8c", 0.0034, 0.7488, 0.249], ["O", "8c", 0.1426, 0.024, 0.4893]], "relaxed_in": "optB88-vdW", "starting_structure": "a measured one from the Crystallography Open Database"}, "values": {"bulk_modulus_in_GPa": null, "shear_modulus_in_GPa": null, "Young's_modulus_in_GPa": null}, "notes_on_the_results": {"notes": ["Stiffness: no result. A strained cell's calculation didn't finish."]}, "run_times": {"this_calculation": ["The learned potential PET-OMat, finite-difference Hessian to precondition DFT's relaxation, 4 runs (18 atoms): 9 to 10 s each on 4 vCPUs (AMD EPYC), summing to 39 s.", "VASP, optB88-vdW relaxation in a fixed cell for the elastic constants, unfinished (18 atoms, 11×11×11 k-mesh, spin-polarised): 5.0 h on 32 vCPUs (AMD EPYC).", "Together these used 160 vCPU-hours."]}}